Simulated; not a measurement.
{"formula": "NaCl", "space_group": "Fm-3m", "property": "the optical frequencies, with the atoms that move in each", "method": {"name": "lattice dynamics at Γ, starting from the crystal as relaxed in HSE06", "program": "our DFT code", "run_in": "HSE06", "as_run": ["Our DFT code calculated the vibrations at Γ by perturbation theory in HSE06, for the relaxed crystal."], "in_general": "The harmonic frequencies at the zone centre of the primitive cell are calculated in the ground state's own method and magnetic order, for a metal or an insulator. They leave out the longitudinal shift, anharmonicity and the rest of the zone, so they can't show that a crystal is stable. Against 15 or more crystals' measurements, r²SCAN's and HSE06's highest frequency was typically 2 or 3% off, more if soft. Our DFT code gives the force constants, or VASP the forces on displaced atoms, from which our own scripts take them. The scripts impose the crystal's symmetry and the acoustic sum rule, and find the modes."}, "notes": ["Our DFT code calculated the vibrations at Γ by perturbation theory in HSE06, for the relaxed crystal."], "structure": {"cell": {"a": 5.654}, "sites": [["Na", "4a", 0, 0, 0], ["Cl", "4b", 0.5, 0.5, 0.5]], "relaxed_in": "HSE06", "starting_structure": "a measured one from the Crystallography Open Database"}, "values": {"lowest_optical_vibration_at_Γ_in_cm⁻¹": 157, "highest_vibration_at_Γ_without_the_longitudinal_shift_in_cm⁻¹": 157}, "notes_on_the_results": {"notes": ["Optical vibrations at Γ in cm⁻¹: 157 (×3). Its kinetic energy is 61% Na and 39% Cl. In a polar crystal these are the transverse frequencies.", "Each element's frequency in cm⁻¹, if one of its atoms moved in every primitive cell, all in step, with the other atoms held, as a root mean square over sites and directions: Na 122 and Cl 98. That leaves out the forces between an atom and its own copies, the nearest 4.0 Å away, so an atom that moved alone could be far faster. The root mean square of all the frequencies at Γ, with the three acoustic ones as zero, is 111 cm⁻¹."]}, "run_times": {"this_calculation": ["Our DFT code, HSE06 DFPT Γ-point phonons with their ground state (2 atoms, 6×6×6 k-mesh): 12 s on 16 vCPUs (Intel Xeon)."]}}